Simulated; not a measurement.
{"formula": "BaCu2O2", "space_group": "I4_1/amd", "property": "point defect", "of": {"defect": "Ba vacancy"}, "method": {"name": "r²SCAN supercell at one k-point, searched from several starting structures in PBEsol, corrected for its size, and set against HSE06's band edges", "program": "VASP 6.6.1, with our DFT code for the band edges and the permittivity, and pydefect 0.10.1 for the correction", "known_error": "This sort of defect wasn't checked systematically, but donors' levels deeper than 0.1 eV were 0.4 eV from measured ones on average, and anion vacancies' 0.6 eV; formation energies were 0.5 eV off for Schottky and Frenkel pairs, nearly all in halides, and a like calculation of neutral oxygen vacancies was 0.8 eV off."}, "notes": ["Charges from +2 to −2 were calculated, in a supercell of 50 atoms whose images lie 10.0 Å apart. There, at one mean-value k-point, away from Γ, VASP relaxed ten defect structures with PBEsol, and then, with r²SCAN, the best at each charge that the defect held. A relaxation stops, often at its first step in the second functional, once it is predicted to gain under 4 meV more in the first or 8 meV in the second, and that gain is counted. One that runs out of steps may have up to 50 meV left. The size correction (after Kumagai and Oba) uses a static permittivity of 11.0 to 16.5 by axis.", "At a charge of 0 or above, the vacancy's holes can bond the anions around it in many ways. So further starting structures brought those anions together, or moved one towards the empty site. The most promising new structures, if any, were also relaxed in r²SCAN, and count where it finds them clearly lower. A still lower one isn't ruled out.", "The remaining notes are on the crystal's structure and ground state.", "r²SCAN puts Cu's and Ag's filled d levels too high, so such a compound's gap is typically 0.8 to 1.5 eV too narrow, and can close."], "caution": "Some of these results are doubtful; see the notes after them.", "values": {"host_band_gap_eV": 2.58, "stable_charges": [-1, -2], "further_charges_may_be_stable": true, "transition_levels": [{"charges": "-1/-2", "above_valence_band_eV": null, "below_conduction_band_eV": null}], "formation_energy_with_fermi_level_at_valence_band_top_eV": {"-1": null, "-2": 2.54}, "formation_energy_with_fermi_level_in_mid_gap_eV": -0.04, "growth_for_these_energies": {"favours_the_defect": "most", "chemical_potentials_from_elements_at_0_K_eV": {"Ba": -4.39}, "in_equilibrium_with": ["solid CuO from the Materials Project"]}, "opposite_growth": {"chemical_potentials_from_elements_at_0_K_eV": {"Ba": -3.83}, "in_equilibrium_with": ["elemental Cu", "solid Ba₂CuO₃ from the Materials Project"], "adds_to_formation_energy_eV": 0.56}}, "structure": {"origin_choice": 2, "cell": {"a": 5.729, "c": 10.033}, "sites": [["Ba", "4a", 0, 0.75, 0.125], ["Cu", "8d", 0, 0, 0.5], ["O", "8e", 0, 0.25, 0.1372]], "relaxed_in": "r²SCAN", "starting_structure": "a measured one from the Crystallography Open Database"}, "ground_state": {"method": "r²SCAN", "program": "our DFT code", "energy_above_hull_meV_per_atom": 0, "magnetic_order": "none"}, "notes_on_the_results": {"notes": ["Aligned by the mean electrostatic potential, HSE06's valence-band top lies 0.84 eV below r²SCAN's, and its conduction-band bottom 0.18 eV above r²SCAN's, whose gap is 1.56 eV with the supercell's settings. Unless it is said below, a deep level stays put while those edges move, so its depth changes by that edge's shift.", "The level (−1/−2) isn't settled: at a charge of −1, the search for a trapped hole found only one that has at most a quarter of its orbital on any one atom, and whose depth this method can't give. Such a carrier can still be a small polaron that one atom shares with its neighbours. By r²SCAN or r²SCAN+rVV10, with the self-interaction taken out, most that we examined had over two thirds of their orbital on seven atoms. It isn't known whether the defect can turn positive.", "At a charge of −2, its 6 nearest O (at first 2.63 to 2.87 Å away) move about 0.3 Å outwards.", "These further numbers aren't settled. At a charge of −1 the search for a trapped hole found one that is bound by 0.65 eV, but only 21% of it lies on its leading atom. The distortion that traps the hole costs 0.27 eV, so that its light would peak at 1.66 eV.", "Whether a charge more positive than −1 is stable isn't known, since that turns on an energy that this method can't give.", "These numbers aren't settled, and are only for information. With the Fermi level at the valence-band top, the formation energy came out at 2.22 eV or less at a charge of 0 and 2.29 eV or less at −1. A bound isn't a run's energy, but that of the next charge with a weakly bound carrier added.", "O₂ is taken as no richer than at 1000 K and 1 bar, and all else is at 0 K. With the Fermi level less than 1.31 eV below the conduction-band bottom its energy is below zero, so it would form until it had pushed the Fermi level back.", "HSE06 often makes so wide a gap too narrow, by a few tenths of an eV or, in the widest, by over 2 eV, so levels may lie further from one edge or both than is given, and one just inside the true gap may be missed. The edges' error also passes into the formation energies of charged states, and of those with a shallow or localised carrier."]}, "run_times": {"this_property": ["Our DFT code, r²SCAN single point (10 atoms, 75 k-points): 9 s on 4 vCPUs (Intel Xeon Platinum 8259CL).", "Our DFT code, HSE06 single point (10 atoms, 75 k-points): 19 s on 16 vCPUs (AMD EPYC).", "Our DFT code, r²SCAN single point with band energies (10 atoms, 5×5×5 k-mesh, bands at 4 k-points): 8 s on 4 vCPUs (AMD EPYC).", "Our DFT code, r²SCAN DFPT Γ-point phonons, permittivity and Born charges with their ground state (10 atoms, 5×5×5 k-mesh, further k-points of its own for the field's response): 31 s on 16 vCPUs (AMD EPYC).", "pydefect, finite-size charge corrections, 12 runs: 2 to 3 s each on 4 vCPUs (AMD EPYC), summing to 30 s.", "Its runs, timed or not, include those on the perfect crystal, and any on an element, but not those behind its hull of competing phases."]}}